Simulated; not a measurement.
{"formula": "LiUI6", "space_group": "P-31m", "property": "Bader charges", "method": {"name": "r²SCAN+rVV10, with Bader's analysis of the density", "program": "our DFT code", "known_error": "In our tests on over 100 crystals, our DFT code's and VASP's mean charges of an element differed by 0.01 e in the median, and by about 0.3 e at most, in perchlorates, where our DFT code's match a calculation with all the electrons."}, "notes": ["A Bader charge is not an oxidation state: in a salt it's usually smaller, and in an alloy it also counts how the atoms share the space.", "Our own script averages the atoms' charges, and gives any maximum of the density on a bond between two like atoms of a non-metal or metalloid to those atoms.", "The values leave out spin–orbit coupling.", "The remaining notes are on the crystal's structure and ground state.", "A partly filled 5f shell has several states in r²SCAN, and a calculation can end in one that is up to 0.1 eV per atom above the lowest, with another gap and another ranking of the magnetic orders.", "The ground state's moments on uranium are the spins alone, without the orbital moments that spin–orbit coupling brings. The real moments on uranium, and their order, may be quite different, or they may vanish.", "r²SCAN puts the filled 5f levels of uranium too high and the empty ones too low, so the real gap may be much wider than r²SCAN's, as it was by 1.5 to 2 eV in our tests of three dioxides.", "r²SCAN+rVV10 can choose the wrong magnetic order, or give one to a crystal that really has none."], "values": {"mean_charges_e": {"Li": 0.9, "U": 1.96, "I": -0.48}, "mean_basin_volumes_Å3": {"Li": 4.0, "U": 20.4, "I": 48.9}}, "structure": {"cell": {"a": 7.243, "c": 7.032}, "sites": [["Li", "1a", 0, 0, 0], ["U", "1b", 0, 0, 0.5], ["I", "6k", 0.325, 0, 0.2532]], "relaxed_in": "r²SCAN+rVV10", "starting_structure": "a calculated one from the Alexandria database"}, "ground_state": {"method": "r²SCAN+rVV10", "program": "our DFT code", "energy_above_hull_meV_per_atom": 0, "magnetic_order": "antiferromagnetic"}, "notes_on_the_results": {"notes": ["The remaining notes are on the crystal's structure and ground state.", "The crystal's relaxation began in space group C2/m with 8 atoms in the primitive cell, and ended within 0.03 Å of the higher symmetry of space group P-31m."]}, "run_times": {"this_property": ["Our DFT code, r²SCAN+rVV10 single point with Bader charges (16 atoms, 64 k-points, spin-polarised): 85 s on 16 vCPUs (AMD EPYC)."]}}